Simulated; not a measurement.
{"formula": "Ag2Cu3F10", "space_group": "C2/m", "property": "relaxed structure and formation energy", "method": {"name": "r²SCAN", "program": "dft", "known_error": "On oxides and halides in our tests, it missed measured formation enthalpies by 0.07 eV per atom and volumes by 1% on average. Its competing phases and elements may have used any of our builds. Put on one zero, their energies agreed within 0.13 meV per atom in nine of ten, but about one magnetic run in fifty ended in another state."}, "notes": ["A learned potential took the relaxation's first steps, and DFT finished it. No distortion of lower symmetry was looked for, except any that an order of spins or orbitals brings, so the crystal may be unstable against one.", "The hull is built from a list of measured and predicted phases of these elements, in the same method. Most of those were relaxed by a learned potential and then loosely by DFT, which in a few left the potential's cell as it was.", "In our tests the cohesive energies of 22 transition metals missed by 0.4 eV per atom on average, and a compound carries its elements' errors in proportion.", "A label such as Ag1 counts that element's sites, in the structure's order.", "The formation energy is relative to fcc Ag, fcc Cu and F₂ molecules.", "Our list of phases has no other structure of this formula, so none was compared.", "Without a U, r²SCAN can turn an insulating oxide or halide with moments into a metal.", "r²SCAN can give a metal moments that are too large, or that the real one lacks, and can choose the wrong order."], "caution": "Some of these results are doubtful; see the notes after them.", "values": {"formation_energy_eV_per_atom": -1.586, "energy_above_hull_meV_per_atom": 51, "cohesive_energy_eV_per_atom": 3.33, "band_gap_eV": 0.0, "states_at_fermi_level_per_eV_per_atom": 0.1, "unenhanced_sommerfeld_coefficient_mJ_per_K2_per_mol_of_atoms": 0.24, "density_g_per_cm3": 5.55, "volume_Å3_per_atom": 11.89, "magnetic_order": "ferrimagnetic", "kind_of_order_is_decided_in_this_method": true, "net_moment_μB_per_formula_unit": 1.97, "dimensions_of_bonding": 3, "is_polar": false, "nearest_neighbours_Å": {"Cu–F": 1.82, "Ag–F": 2.32}, "neighbours": {"Ag1": "12 F at 2.52 to 2.95 Å [AgF₁₂ cuboctahedron]", "Ag2": "7 F at 2.32 to 2.78 Å [3 more F at 3.04 to 3.12 Å]", "Cu1, Cu2 and Cu3": "6 F at 1.82 to 1.99 Å [CuF₆ octahedron, angles 81 to 98°]", "F1 and F5": "2 Cu at 1.88 to 1.94 Å (179 to 180° apart) and 2 Ag at 2.92 to 2.95 Å", "F2": "2 Cu at 1.95 Å (97° apart) and 2 Ag at 2.64 Å", "F3": "2 Cu at 1.94 Å (94° apart) and 1 Ag at 2.63 Å", "F4": "1 Cu at 1.82 Å and 2 Ag at 2.44 and 2.52 Å", "F6": "3 Cu at 1.99 Å", "F7": "2 Cu at 1.88 and 1.99 Å (131° apart) and 2 Ag at 2.78 and 2.89 Å", "F8": "1 Cu at 1.86 Å and 3 Ag (1 at 2.32, 1 at 2.61 and 1 at 2.63 Å)"}, "shortest_distances_of_other_pairs_Å": {"Cu–Cu": 2.83, "Ag–Cu": 3.35, "Ag–Ag": 3.54}, "lowest_mixture_of_other_formulas": [{"formula": "Ag3CuF8", "space_group": "R-3m", "share_of_atoms": 0.533, "formation_energy_eV_per_atom": -1.467, "structure_is_by_analogy": true}, {"formula": "CuF2", "space_group": "P2_1/c", "share_of_atoms": 0.467, "formation_energy_eV_per_atom": -1.833, "structure_is_from": "the Materials Project"}], "energy_above_that_mixture_meV_per_atom": 51}, "structure": {"cell": {"a": 17.721, "b": 5.871, "c": 7.398, "beta": 112.03}, "sites": [["Ag", "4i", 0.1163, 0, 0.7112], ["Ag", "4i", 0.2171, 0, 0.3589], ["Cu", "4g", 0, 0.2414, 0], ["Cu", "4i", 0.3173, 0, 0.9744], ["Cu", "4i", 0.4221, 0, 0.5254], ["F", "4e", 0.25, 0.25, 0], ["F", "4h", 0, 0.2788, 0.5], ["F", "4i", 0.0114, 0, 0.1883], ["F", "4i", 0.2587, 0, 0.7125], ["F", "4i", 0.3703, 0, 0.2474], ["F", "4i", 0.4804, 0, 0.813], ["F", "8j", 0.1114, 0.2473, 0.0447], ["F", "8j", 0.148, 0.2682, 0.4677]], "relaxed_in": "r²SCAN", "before_relaxation": {"source": "a calculated one from the Alexandria database", "space_group": "C2/m", "cell": {"a": 17.986, "b": 5.954, "c": 7.653, "beta": 111.82}, "sites": [["Ag", "4i", 0.1123, 0, 0.7191], ["Ag", "4i", 0.2182, 0, 0.3794], ["Cu", "4g", 0, 0.2463, 0], ["Cu", "4i", 0.3162, 0, 0.9767], ["Cu", "4i", 0.422, 0, 0.5235], ["F", "4e", 0.25, 0.25, 0], ["F", "4h", 0, 0.2789, 0.5], ["F", "4i", 0.0085, 0, 0.1805], ["F", "4i", 0.2555, 0, 0.7198], ["F", "4i", 0.3679, 0, 0.2406], ["F", "4i", 0.4808, 0, 0.8151], ["F", "8j", 0.1132, 0.2514, 0.0469], ["F", "8j", 0.1502, 0.2714, 0.4723]]}}, "notes_on_the_results": {"notes": ["The states at the Fermi level are averaged over about 0.1 eV. Its bands overlap so little that this average may be what gives it most of them, so they and the Sommerfeld coefficient are only rough.", "Through its 12 F, Ag1 shares faces with 1 Ag and 5 Cu, edges with 2 Ag and 2 Cu, and corners with 6 Ag and 2 Cu. Through its 7 F, Ag2 shares a face with 1 Ag, edges with 3 Ag and 1 Cu, and corners with 2 Ag and 7 Cu. Through its 6 F, Cu1 shares edges with 2 Ag and 2 Cu, and corners with 2 Ag and 4 Cu (Cu–F–Cu 129 to 131°). Through its 6 F, Cu2 shares faces with 3 Ag, and corners with 3 Ag and 5 Cu (Cu–F–Cu 131 to 180°). Through its 6 F, Cu3 shares faces with 2 Ag, edges with 1 Ag and 1 Cu, and corners with 4 Ag and 3 Cu (Cu–F–Cu 129 to 179°).", "Any gap is under 0.05 eV, as the valence and conduction bands touch or nearly do. They are at most 0.01 eV apart."]}, "run_times": {"relaxation_and_ground_state": ["The learned potential PET-MAD, first guess at the structure, which DFT may not use (30 atoms): 13 s on 4 vCPUs (Intel Xeon).", "r²SCAN single point, 24 runs: from 10 s to 89 s (both of those: 30 atoms, 72 k-points, spin-polarised, light settings) on 16 vCPUs, summing to 11 min.", "r²SCAN relaxation, 6 runs (spin-polarised): from 70 s (30 atoms, 288 k-points, 2 steps) to 2.6 min (60 atoms, 144 k-points, 2 steps) on 16 vCPUs (Intel Xeon), summing to 12 min.", "r²SCAN single point with band energies, 3 runs (30 atoms, 288 k-points, spin-polarised): from 47 s (bands at 27 k-points) to 1.8 min (bands at 164 k-points) on 16 vCPUs, summing to 3.9 min.", "Together these used 7.2 vCPU-hours."]}}